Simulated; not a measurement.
{"formula": "In2HfTeO8", "space_group": "Cmmm", "property": "refractive index and optical absorption", "method": {"name": "r²SCAN by independent particles, moved to HSE06's gap, without excitons, local fields, phonons or spin–orbit coupling", "program": "dft", "known_error": "In our tests on 54 crystals with direct gaps over 1.2 eV, it missed the refractive index measured below the gap by 3% on average, while Abbe numbers were about a quarter too high, and absorption near the edge was often only half the measured."}, "notes": ["If p, d or f levels of Te form a band edge, spin–orbit coupling mixes them, which can brighten a weak or forbidden transition, though not one that parity forbids, and can shrink the spread between polarisations.", "The onsets share the error of HSE06's gap. In our tests on 31 oxides and halides of Zn, Cd, Ga, In, Ge, Sn or Sb, HSE06's gap was nearly always narrower than the measured one, by 0.55 eV on average.", "The remaining notes are on the crystal's structure and ground state.", "The gap of an oxide of Zn, Cd, In or tetravalent Sn in r²SCAN is often half the real one."], "values": {"refractive_index_at_long_wavelengths": 1.97, "electronic_permittivity": 3.87, "refractive_index_at_589_nm": 2.01, "refractive_index_at_589_nm_by_polarisation": {"along a": 2.03, "along b": 1.94, "along c": 2.06}, "birefringence_at_long_wavelengths": 0.121, "birefringence_at_589_nm": 0.122, "abbe_number": 29, "onset_of_direct_absorption_at_1_per_μm_eV": 3.61, "onset_above_band_gap_eV": 0.6, "onset_of_direct_absorption_at_10_per_μm_eV": 4.61, "direct_absorption_at_589_nm_per_μm": 0, "efficiency_of_an_ideal_solar_cell_0.5_μm_thick_by_direct_absorption_percent": 1.1}, "structure": {"cell": {"a": 6.725, "b": 6.937, "c": 6.439}, "sites": [["In", "4k", 0, 0, 0.2502], ["Hf", "2b", 0.5, 0, 0], ["Te", "2c", 0.5, 0, 0.5], ["O", "4g", 0.2008, 0, 0], ["O", "4h", 0.2139, 0, 0.5], ["O", "8n", 0, 0.3179, 0.2703]], "relaxed_in": "r²SCAN", "starting_structure": "a calculated one from the Alexandria database"}, "ground_state": {"method": "r²SCAN", "program": "dft", "energy_above_hull_meV_per_atom": 78, "magnetic_order": "none"}, "notes_on_the_results": {"notes": ["Every transition is moved up by 1.10 eV, which makes the least direct gap 3.06 eV, as in HSE06. The band gap in HSE06 is 3.01 eV, and without phonons nothing is absorbed between the two.", "The transition across r²SCAN's least direct gap, at Γ, is forbidden or nearly so: its Kane energy 2|p|²/m is under 0.01 eV. The first transition at that point whose mean Kane energy is 1 eV or more lies 0.56 eV higher.", "Direct absorption that is under 1 per μm, but can still matter in a thick piece, begins at the least direct gap of 3.06 eV.", "Some polarisation reaches 1 per μm at 3.37 eV, and at 3.95 eV all of them do, a spread of 0.58 eV. By axis, it is first reached at 3.37 eV along a, 3.62 eV along b and 3.95 eV along c.", "Up to 10 eV, the mean ε₂, smoothed by 0.1 eV, has peaks of 1.5 at 5.1 eV, 4.7 at 7.9 eV and 4.4 at 8.7 eV.", "Sunlight (AM1.5G) offers 1.8 mA/cm² above the band gap of 3.01 eV, of which a film 500 nm thick on a mirror, with no reflection at its front, absorbs 0.5 by direct transitions. With only the radiative loss of a perfect absorber with that gap, a film's efficiency would be 1.1%."]}, "run_times": {"this_property": ["HSE06 single point with band energies (12 atoms, 64 k-points, bands at 1 k-point): 17 s on 16 vCPUs (AMD EPYC).", "r²SCAN single point with independent-particle optics (12 atoms, 108 k-points, 97 bands, k·p interpolation between the k-points): 47 s on 4 vCPUs (AMD EPYC).", "r²SCAN single point with independent-particle optics (12 atoms, 108 k-points, 1 k-point for the optics, 23 empty bands): 15 s on 4 vCPUs (AMD EPYC).", "Together these used 8.7 vCPU-minutes."]}}